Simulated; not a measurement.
{"material": "amorphous SiO₂/largely crystalline HfO₂ with an oxide layer of 50% Al and 50% Bi", "family": "dipole layers between amorphous silica and largely crystalline hafnia", "design": {"dopant": "Bi", "codopant": "Al", "share": 50}, "added_cations_1e14_per_cm2": {"Al": 3.63, "Bi": 3.63}, "method": "Learned potentials made this structure. NEP89 quenched the two films, and PET-MAD relaxed them, and then, with every mass set to 25 u, melted the middle of the stack at 5000 K, held it at 3200 K for 4.5 ps, cooled it to 1400 K in 9 ps and then to 100 K, and relaxed it. r²SCAN at 500 eV (PAW, Γ point, dipole correction) then relaxed it for up to 12 steps, towards 0.12 eV/Å. Atoms tagged 0 stayed where the potentials put them, and those tagged 2 moved as one body. The undoped stacks' and crystalline oxides' values were calculated beforehand in the DFT code, with the same PAW files. A threshold shift is the vacuum step of a blank, which is the same stack with a layer of HfO₂, less this stack's.", "check_against_measurements": "This method missed its check: for six elements, differences between mean shifts were 0.32 V off, where 0.25 was allowed and predicting no change gives 0.44. That supports a large change's direction, and not its size. The other quantities are unchecked. Measured with Al alone, in other stacks: +40 mV for each 10¹⁴/cm² (Suarez-Segovia et al., IEEE Electron Device Letters), and +0.12 V for 0.56 nm of its oxide (Zheng et al., IEEE Transactions on Electron Devices, 2022). No measured shift was compared for Bi.", "limits": "There is no silicon channel, gate metal or fixed charge, and the layer was put at the interface by hand. The potentials have no explicit long-range electrostatics. PET-MAD's energies favour large dipoles more than r²SCAN's do, so it probably exaggerates differences between layers. The slab's free faces can set its gap. The melt's height is fixed by an assumed volume for each oxide, which the added thickness mostly repeats.", "note": "This is one small glass. Its step scatters from glass to glass by 0.6 to 1.2 V, depending on the layer, so only the mean of many is a prediction. A state's shares are as the DFT code divides it among the atoms, and another division would give other shares.", "zero_of_the_shifts": "The blank only adds HfO₂ to HfO₂, which should shift nothing, yet its vacuum step lies 0.26 ± 0.05 V from that of the stack with no layer, for an unknown cause. So the zero of these shifts is unsure by about that much, and those from the blank were mostly more negative than the measured ones.", "threshold_shift_of_all_cells_V": {"mean": -0.333, "standard_error": 0.073, "cells": 126, "mean_from_the_stack_with_no_layer": -0.07}, "r2SCAN": {"vacuum_step_hafnia_less_silica_eV": -0.139, "slab_gap_eV": 2.905, "highest_filled_state_shares": {"O": 0.8, "Si": 0.01, "Hf": 0.01, "Bi": 0.15, "Al": 0.02}, "lowest_empty_state_shares": {"O": 0.49, "Si": 0.13, "Hf": 0.0, "Bi": 0.38, "Al": 0.0}, "threshold_shift_V": -1.322, "largest_force_left_eV_per_angstrom": 0.071, "dopants": {"Al": {"effective_coordination_number": 3.87, "oxygen_bond_angstrom": 1.763, "share_of_its_oxygens_on_Si": 0.31, "share_of_its_oxygens_on_Hf": 0.56}, "Bi": {"effective_coordination_number": 3.0, "oxygen_bond_angstrom": 2.137, "share_of_its_oxygens_on_Si": 0.58, "share_of_its_oxygens_on_Hf": 0.25}}, "Si_O_Si_bridges": 40, "oxygens_on_one_Si": 16, "O_O_bonds": 0}, "structure_from_the_learned_potentials": {"cell_angstrom": [10.5, 10.5, 29.0], "elements": "O Si O O O O O O O O O O O Si Si Si O O Si Si O O O O Si Si O Si Si O Si O Si O O O O Si O Si Si O O O Si O O O O O Si O O O O O O O Si O Si O Si O O Si Si Si Si O O O Hf O O Hf Hf O O O O O O O O O O O O Hf O O O Hf O Hf O O O O O O Hf O Hf O O Hf Hf Hf O O Hf O O O Hf Hf O O O O Hf O Hf Hf O Hf O Hf O Hf O O Hf Hf O O O Hf O O O Hf Bi Bi O O O O Bi Bi O Al O Al O O O Al O O Al O", "tags": "01100111000100001100110111110001100100111000001010010110000111100011001111121122222111212221111211212221112211212222112211212122112221122211121211111111111111111111", "positions_angstrom": [[9.02, 7.674, 6.033], [6.218, 9.255, 14.398], [8.951, 7.883, 14.843], [6.569, 7.898, 8.642], [5.704, 0.952, 7.684], [3.377, 7.318, 10.626], [4.643, 6.228, 12.729], [2.317, 1.509, 10.003], [7.184, 9.766, 6.095], [5.627, 4.313, 5.466], [6.888, 3.154, 7.351], [0.954, 2.896, 11.76], [9.786, 10.264, 5.992], [10.114, 6.482, 6.371], [3.222, 9.884, 6.313], [6.782, 3.162, 5.723], [0.468, 8.642, 16.589], [2.255, 10.442, 15.768], [4.653, 4.762, 6.732], [9.652, 3.538, 6.007], [9.573, 6.472, 12.478], [0.813, 7.077, 10.511], [3.261, 10.345, 7.865], [5.387, 2.609, 9.745], [4.326, 6.13, 11.162], [9.876, 6.494, 10.895], [1.904, 9.399, 9.702], [2.07, 9.089, 16.564], [9.175, 4.836, 8.629], [6.327, 1.685, 5.232], [5.993, 0.391, 6.16], [8.755, 7.446, 10.182], [2.074, 7.774, 9.769], [0.166, 2.249, 5.866], [3.303, 5.57, 6.308], [6.469, 2.374, 14.159], [5.41, 5.811, 7.698], [2.508, 6.942, 6.725], [7.491, 9.673, 10.405], [4.613, 3.271, 11.046], [7.915, 8.552, 9.342], [2.224, 7.022, 8.317], [3.272, 8.268, 6.232], [9.987, 6.098, 7.963], [8.67, 9.215, 6.523], [1.891, 0.118, 5.691], [7.118, 9.251, 13.006], [4.352, 3.371, 7.569], [6.827, 1.11, 11.862], [10.084, 5.055, 5.56], [0.534, 0.724, 6.395], [8.422, 3.106, 12.444], [1.067, 7.062, 6.013], [1.594, 0.512, 12.484], [5.765, 6.2, 10.386], [8.748, 9.251, 8.145], [8.274, 3.358, 5.151], [9.363, 3.619, 7.59], [5.638, 2.512, 8.157], [3.641, 2.304, 11.927], [7.719, 10.255, 11.888], [0.519, 6.131, 14.692], [6.916, 2.528, 12.619], [4.597, 10.316, 5.592], [0.81, 0.624, 8.024], [6.348, 6.304, 8.898], [2.128, 1.756, 11.654], [10.162, 7.253, 13.896], [2.168, 0.381, 8.914], [7.698, 5.417, 8.893], [4.996, 10.306, 14.384], [9.758, 4.89, 10.188], [0.208, 7.747, 18.432], [5.846, 7.739, 14.758], [7.317, 8.912, 20.238], [2.036, 0.842, 23.416], [1.947, 0.171, 19.724], [1.876, 6.656, 18.717], [3.785, 7.24, 23.848], [3.785, 10.047, 23.789], [7.284, 10.049, 23.796], [7.287, 1.991, 23.847], [3.786, 4.798, 23.794], [7.252, 0.905, 19.924], [7.229, 6.166, 19.385], [8.896, 3.495, 18.163], [9.026, 4.845, 21.84], [8.71, 0.557, 17.756], [9.034, 7.566, 22.032], [9.035, 0.844, 23.418], [5.534, 10.093, 21.835], [5.663, 3.514, 18.275], [2.177, 9.262, 18.247], [5.519, 10.221, 19.712], [0.155, 8.819, 20.103], [2.036, 6.092, 23.421], [7.072, 9.976, 15.625], [3.882, 2.181, 16.187], [9.024, 10.093, 21.834], [7.051, 2.343, 16.434], [7.283, 4.8, 23.802], [5.534, 4.844, 21.839], [5.537, 0.843, 23.42], [5.878, 4.897, 15.193], [5.566, 4.997, 19.642], [3.822, 8.961, 20.201], [3.785, 1.988, 23.846], [0.286, 3.429, 22.32], [5.546, 1.126, 15.787], [2.214, 4.912, 19.689], [2.033, 4.84, 21.838], [8.608, 4.4, 14.972], [3.787, 8.678, 22.317], [2.036, 2.314, 22.029], [5.536, 7.565, 22.035], [2.033, 10.089, 21.833], [3.767, 7.658, 18.618], [9.009, 4.75, 19.66], [0.283, 10.048, 23.786], [0.286, 7.24, 23.846], [3.786, 3.613, 20.17], [0.138, 0.884, 19.9], [0.286, 8.677, 22.316], [2.116, 1.482, 18.047], [7.286, 3.434, 22.323], [8.998, 10.285, 19.635], [7.287, 7.242, 23.849], [3.786, 3.429, 22.32], [0.391, 4.06, 20.152], [7.4, 2.26, 18.404], [0.287, 1.989, 23.845], [9.034, 6.094, 23.424], [5.538, 2.316, 22.034], [9.793, 6.073, 18.455], [9.045, 9.612, 16.075], [5.537, 6.093, 23.424], [9.036, 2.317, 22.032], [0.284, 4.798, 23.791], [5.656, 8.592, 18.395], [3.924, 2.401, 18.396], [4.934, 6.115, 17.769], [2.035, 7.563, 22.031], [2.866, 4.194, 17.864], [7.285, 8.683, 22.32], [10.424, 4.495, 16.003], [9.648, 2.341, 10.989], [3.844, 0.998, 19.912], [5.892, 3.617, 11.99], [3.925, 6.186, 20.052], [0.503, 8.501, 13.306], [6.587, 6.203, 13.592], [3.874, 5.405, 16.156], [3.131, 7.852, 16.506], [0.226, 10.21, 13.253], [5.448, 0.869, 17.889], [7.135, 3.637, 15.302], [3.792, 4.63, 10.726], [7.261, 3.665, 20.203], [1.119, 2.824, 15.466], [7.224, 7.832, 18.836], [8.717, 8.516, 18.104], [9.955, 0.157, 14.771], [2.107, 1.649, 16.229], [9.304, 0.194, 12.077]]}, "structure_after_r2SCAN": {"cell_angstrom": [10.5, 10.5, 29.0], "elements": "O Si O O O O O O O O O O O Si Si Si O O Si Si O O O O Si Si O Si Si O Si O Si O O O O Si O Si Si O O O Si O O O O O Si O O O O O O O Si O Si O Si O O Si Si Si Si O O O Hf O O Hf Hf O O O O O O O O O O O O Hf O O O Hf O Hf O O O O O O Hf O Hf O O Hf Hf Hf O O Hf O O O Hf Hf O O O O Hf O Hf Hf O Hf O Hf O Hf O O Hf Hf O O O Hf O O O Hf Bi Bi O O O O Bi Bi O Al O Al O O O Al O O Al O", "tags": "01100111000100001100110111110001100100111000001010010110000111100011001111121122222111212221111211212221112211212222112211212122112221122211121211111111111111111111", "positions_angstrom": [[9.02, 7.674, 6.033], [6.661, 9.344, 14.389], [9.386, 7.96, 14.862], [6.569, 7.898, 8.642], [5.704, 0.952, 7.684], [3.386, 7.324, 10.645], [4.762, 6.307, 12.754], [2.4, 1.554, 9.939], [7.184, 9.766, 6.095], [5.627, 4.313, 5.466], [6.888, 3.154, 7.351], [1.169, 2.951, 11.766], [9.786, 10.264, 5.992], [10.114, 6.482, 6.371], [3.222, 9.884, 6.313], [6.782, 3.162, 5.723], [1.062, 8.817, 16.449], [2.837, 10.636, 15.657], [4.653, 4.762, 6.732], [9.652, 3.538, 6.007], [9.683, 6.495, 12.475], [0.816, 7.087, 10.45], [3.261, 10.345, 7.865], [5.484, 2.67, 9.739], [4.367, 6.173, 11.209], [9.903, 6.507, 10.886], [1.914, 9.407, 9.7], [2.662, 9.272, 16.432], [9.175, 4.836, 8.629], [6.327, 1.685, 5.232], [5.993, 0.391, 6.16], [8.745, 7.436, 10.194], [2.096, 7.783, 9.77], [0.166, 2.249, 5.866], [3.303, 5.57, 6.308], [6.88, 2.498, 14.09], [5.41, 5.811, 7.698], [2.508, 6.942, 6.725], [7.568, 9.72, 10.374], [4.758, 3.329, 11.061], [7.92, 8.551, 9.344], [2.224, 7.022, 8.317], [3.272, 8.268, 6.232], [9.987, 6.098, 7.963], [8.67, 9.215, 6.523], [1.891, 0.118, 5.691], [7.518, 9.343, 12.972], [4.352, 3.371, 7.569], [7.065, 1.21, 11.786], [10.084, 5.055, 5.56], [0.534, 0.724, 6.395], [8.627, 3.263, 12.269], [1.067, 7.062, 6.013], [1.839, 0.501, 12.36], [5.784, 6.228, 10.388], [8.748, 9.251, 8.145], [8.274, 3.358, 5.151], [9.363, 3.619, 7.59], [5.638, 2.512, 8.157], [3.833, 2.29, 11.882], [7.954, 10.353, 11.802], [0.95, 6.214, 14.479], [7.161, 2.637, 12.521], [4.597, 10.316, 5.592], [0.81, 0.624, 8.024], [6.348, 6.304, 8.898], [2.317, 1.795, 11.603], [10.466, 7.299, 13.803], [2.168, 0.381, 8.914], [7.698, 5.417, 8.893], [5.479, 10.432, 14.364], [9.789, 4.906, 10.171], [0.854, 7.956, 18.318], [6.236, 7.824, 14.672], [7.973, 9.127, 20.132], [2.7, 1.09, 23.305], [2.59, 0.353, 19.616], [2.516, 6.865, 18.619], [4.448, 7.489, 23.736], [4.448, 10.296, 23.677], [7.947, 10.298, 23.685], [7.95, 2.239, 23.735], [4.449, 5.046, 23.682], [7.897, 1.122, 19.806], [7.868, 6.37, 19.272], [9.543, 3.686, 18.04], [9.689, 5.093, 21.729], [9.318, 0.725, 17.634], [9.698, 7.814, 21.921], [9.698, 1.092, 23.307], [6.197, 10.341, 21.723], [6.286, 3.7, 18.159], [2.793, 9.449, 18.108], [6.154, 10.438, 19.611], [0.833, 9.04, 19.985], [2.699, 6.34, 23.309], [7.558, 10.034, 15.592], [4.462, 2.378, 16.099], [9.688, 10.341, 21.723], [7.628, 2.48, 16.317], [7.947, 5.048, 23.69], [6.198, 5.092, 21.728], [6.2, 1.091, 23.309], [6.381, 5.006, 15.046], [6.211, 5.2, 19.526], [4.443, 9.193, 20.071], [4.449, 2.237, 23.735], [0.95, 3.677, 22.209], [6.083, 1.27, 15.727], [2.851, 5.139, 19.59], [2.696, 5.088, 21.727], [9.178, 4.442, 14.853], [4.451, 8.926, 22.206], [2.7, 2.562, 21.917], [6.199, 7.814, 21.924], [2.696, 10.337, 21.722], [4.404, 7.864, 18.503], [9.663, 4.943, 19.548], [0.947, 10.296, 23.675], [0.95, 7.489, 23.735], [4.433, 3.85, 20.052], [0.786, 1.091, 19.777], [0.95, 8.926, 22.205], [2.745, 1.661, 17.948], [7.949, 3.682, 22.212], [9.65, 10.5, 19.529], [7.95, 7.49, 23.737], [4.45, 3.677, 22.209], [1.041, 4.275, 20.05], [8.035, 2.466, 18.281], [0.951, 2.237, 23.734], [9.698, 6.343, 23.312], [6.201, 2.564, 21.923], [10.444, 6.281, 18.377], [9.55, 9.728, 16.01], [6.2, 6.342, 23.313], [9.699, 2.565, 21.921], [0.948, 5.047, 23.68], [6.301, 8.781, 18.309], [4.538, 2.602, 18.313], [5.536, 6.304, 17.632], [2.699, 7.811, 21.919], [3.457, 4.391, 17.758], [7.948, 8.931, 22.209], [10.963, 4.617, 15.895], [9.897, 2.437, 10.897], [4.478, 1.22, 19.832], [6.056, 3.686, 11.963], [4.581, 6.418, 19.939], [0.694, 8.529, 13.044], [6.807, 6.304, 13.4], [4.396, 5.604, 16.068], [3.721, 8.028, 16.375], [0.455, 10.232, 13.077], [6.034, 1.044, 17.804], [7.666, 3.768, 15.174], [3.87, 4.656, 10.794], [7.905, 3.88, 20.08], [1.681, 2.978, 15.355], [7.864, 8.035, 18.754], [9.362, 8.698, 18.024], [10.334, 0.25, 14.61], [2.698, 1.836, 16.135], [9.544, 0.295, 11.904]]}, "run_times": ["melt and quench of 2 cells with the learned potential PET-MAD, 64 runs (164 atoms): 3,528 to 5,524 s each on 4 vCPUs (AMD EPYC).", "r²SCAN relaxation, 128 runs (164 atoms): 132 to 892 s each on 16 vCPUs (AMD EPYC, Intel Xeon).", "HSE06 single point, 4 runs (164 atoms): 434 to 742 s each on 16 vCPUs (AMD EPYC, Intel Xeon)."]}